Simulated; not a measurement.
{"title": "Li dissolved in Mo", "series": ["Guests in Mo, on the host's site", "Li in elemental metals, on the host's site"], "method": "Plane-wave PAW DFT in our DFT code, in a neutral periodic cell of the ideal crystal, of fixed size, at 0 K, with no zero-point energy or spin–orbit coupling. The learned potential PET-OMat-S 1.0 proposed starting structures, and gives none of the values. r²SCAN relaxed them with quicker settings: a 2×2×2 k-mesh, a smearing of 0.2 eV, coarser grids, larger cores for a host's late metals, and plane waves that fade out around 390 eV. r²SCAN's energies are single points at those structures, on a 5×5×5 mesh (interpolated from a coarser one) with that cutoff at 450 eV and a search for lower electronic and magnetic states, and are extrapolated from a smearing of 0.1 eV to none. PBEsol, RPBE and optB86b-vdW gave single points on the coarse mesh, with spin only where r²SCAN has moments and with those structures stretched to each one's own lattice, and take r²SCAN's correction for the mesh.", "definitions": "A solution energy is that of putting one guest atom in the crystal, and is positive where that costs energy. The guest comes from body-centred cubic Li. A removed host atom joins the host. A relaxation volume is by how much the defect would swell a free crystal, from the cell's pressure. The strain energy is roughly what that swelling would take off the solution energy, and hasn't been taken off. A route's highest saddle includes the making of any vacancy, and so is its activation energy in equilibrium, along its easiest direction. Routes and sites that aren't listed aren't compared, and may be lower.", "known_errors": "These solution energies haven't been checked against measurements. In metals, solutes' activation energies by vacancies were on average 6% off the measured ones, and their differences 74%. That misses our mark for the differences. In tests, a final mesh 1.6 times as dense moved 9 solution energies by 0.03 eV on average (0.9% of their size, and 0.06 eV at most). Cells of twice the size moved 15 solution energies by 0.05 eV on average (1.4% of their size, and 0.19 eV at most). VASP in our DFT code's place moved 9 solution energies by 0.01 eV on average (0.3% of their size, and 0.03 eV at most).", "host": {"name": "Mo", "structure": "body-centred cubic", "space_group": "Im-3m (229)", "r²SCAN lattice constants, Å": [3.151, 3.151, 3.151], "r²SCAN bulk modulus, GPa": 273, "supercell": "108 sites, at least 13.37 Å from their images"}, "sites": {"on the Mo site": {"solution energy, eV": {"r²SCAN": 1.27, "PBEsol": 1.14, "RPBE": 1.1, "optB86b-vdW": 1.11}, "agreement": "r²SCAN, PBEsol, RPBE and optB86b-vdW put it from 1.10 to 1.27 eV, a spread of 13% of r²SCAN's value.", "in r²SCAN": {"guest's nearest atoms' distances, Å": {"Mo": [2.75, 2.75, 2.75, 2.75, 2.75, 2.75, 2.75, 2.75, 3.11, 3.11, 3.11, 3.11, 3.11, 3.12]}, "guest's Bader charge, e": 0.83, "guest's Bader volume, Å³": 2.9, "guest's moment, μB": 0.0, "relaxation volume, Å³": -3.0, "those distances in the perfect crystal, Å": {"Mo": [2.73, 2.73, 2.73, 2.73, 2.73, 2.73, 2.73, 2.73, 3.15, 3.15, 3.15, 3.15, 3.15, 3.15]}, "guest's distance from the site, Å": 0.0, "largest move of a host atom, Å": 0.04, "strain energy of the fixed cell, eV": 0.0, "atoms around the guest (x y z from it, Å)": "Mo 1.59 -1.58 1.59; Mo 1.59 1.59 1.59; Mo -1.59 -1.58 1.59; Mo -1.59 1.59 1.59; Mo 1.59 -1.58 -1.59; Mo 1.59 1.59 -1.59; Mo -1.59 -1.58 -1.59; Mo -1.59 1.59 -1.59; Mo 0.00 0.00 3.11; Mo 3.11 0.00 0.00; Mo -3.11 0.00 0.00; Mo 0.00 0.00 -3.11; Mo 0.00 -3.11 0.00; Mo 0.00 3.12 0.00"}}}, "compared": {"each route's highest saddle over the guest on its lowest site, eV": {"by vacancies": {"r²SCAN": 4.42, "PBEsol": 4.25, "RPBE": 3.97, "optB86b-vdW": 4.11}}}, "run_times": ["r²SCAN relaxation of the perfect supercell, in our DFT code (108 atoms): 127 s on 16 vCPUs (AMD EPYC).", "r²SCAN single points at the full cutoff, on the fine mesh with a search for lower electronic states, and on the coarse mesh, in our DFT code, 2 runs (108 atoms): 882 to 1,630 s each on 16 vCPUs (AMD EPYC).", "single points in PBEsol, RPBE, optB86b-vdW, in our DFT code, 2 runs (108 atoms): 174 to 251 s each on 8 vCPUs (AMD EPYC, Intel Xeon).", "relaxations of a reference crystal or molecule in each functional, in our DFT code, 4 runs (1 to 2 atoms): 5 to 16 s each on 8 vCPUs (AMD EPYC, Intel Xeon).", "a search for single sites' forms with the learned potential PET-OMat-S 1.0, which only proposes structures (108 atoms): 45 s on 4 vCPUs (AMD EPYC).", "r²SCAN relaxations of one site, in our DFT code (108 atoms): 173 s on 8 vCPUs (AMD EPYC)."]}